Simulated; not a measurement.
{"formula": "Fe3Ni4Zn", "space_group": "Pmmm", "property": "optical response and colour of a metal", "method": {"name": "r²SCAN", "program": "dft", "known_error": "In our tests on 21 metals, its reflectance near 633 nm missed the measured one by 4 percentage points in the median, but by 19 to 28 in copper, TiN and AuAl₂, and in an earlier test by 38 in VN."}, "notes": ["The spectrum is that of independent particles, without local fields or spin–orbit coupling. The free electrons' damping isn't calculated, but taken as 0.1 eV. The transitions between bands are smeared by 0.1 eV, and their lifetimes, which would smooth peaks and dips, are left out.", "A reflectance is a flat surface's at normal incidence, and the colour is that of its mirror reflection in daylight. They and ε are means over polarisations. The film is free-standing and has that mean ε, and the sunlight is AM1.5G. The sphere is far smaller than the wavelength, and a value for a range is a mean over photon energy.", "These are the figures of the magnetic order that is given, and can change much with that order. The plasma energy and colour can be far off if the moments are false.", "The lowest plasmon is taken as the first energy at which ε₁ rises through zero with an ε₂ under 2, or under 5 if that zero is sharp. The strongest peak of energy loss can lie far higher. Over 8 eV ε₁ often grazes zero, so the plasmon can be many eV wide, and another zero could have counted. Its energy hasn't been tested against measurement.", "The remaining notes are on the crystal's structure and ground state.", "r²SCAN puts the magnetic metals Cr, Fe and Co too low in energy beside many of their compounds, so one that has been made can seem unstable, most of all where that element is among its competing phases.", "r²SCAN can give a metal moments that are too large, or that the real one lacks, and can choose the wrong order."], "values": {"unscreened_plasma_energy_of_free_electrons_eV": 5.69, "least_unscreened_plasma_energy_over_polarisations_eV": 5.11, "polarisation_of_plasmon_and_onset": "along a", "lowest_plasmon_eV": 11.77, "interband_onset_eV": null, "reflectance_percent": {"450 nm": 59, "550 nm": 60, "633 nm": 61, "650 nm": 61}, "permittivity_at_633_nm": {"ε1": -5.9, "ε2": 24}, "interband_ε2": {"0.5 eV": 84, "0.75 eV": 36, "1 eV": 29, "1.25 eV": 27, "1.5 eV": 27, "2 eV": 23, "3 eV": 15, "5 eV": 5.5}, "plasmonic_quality_−ε1/ε2_at_633_nm": 0.25, "colour_CIELAB": {"L*": 82, "a*": 1, "b*": 2, "C*": 2}, "sunlight_absorbed_by_an_opaque_piece_percent": 34, "daylight_through_a_10_nm_film_percent": 20, "width_of_hyperbolic_range_eV": 0.0, "absorption_of_a_small_sphere_in_water_um2_per_um3": {"400 to 700 nm": 14, "700 to 1350 nm": 4.7}, "mean_interband_ε2_from_800_to_2500_nm": 34}, "structure": {"cell": {"a": 3.453, "b": 3.63, "c": 7.245}, "sites": [["Fe", "1a", 0, 0, 0], ["Fe", "2r", 0, 0.5, 0.2445], ["Ni", "1f", 0.5, 0.5, 0], ["Ni", "1h", 0.5, 0.5, 0.5], ["Ni", "2s", 0.5, 0, 0.2455], ["Zn", "1c", 0, 0, 0.5]], "relaxed_in": "r²SCAN", "starting_structure": "a calculated one from the Alexandria database"}, "ground_state": {"method": "r²SCAN", "program": "dft", "energy_above_hull_meV_per_atom": 47, "magnetic_order": "ferromagnetic"}, "notes_on_the_results": {"notes": ["The free electrons' plasma energy is 5.69 eV (6.4 along a, 5.5 along b and 5.1 along c). The plasmon is given for light polarised along a, where the crystal conducts best. That polarisation's ε₁ first rises through zero at 6.56 eV, but with an ε₂ of 5.0 that is too damped to count as a plasmon. With such a loss a zero counts only if its width is under a fifth of its energy, and this one's width is more than that energy. The lowest zero that is sharp, or has little loss, is the plasmon at 11.77 eV.", "Up to 8 eV, the mean ε₂ of the transitions between bands has a local peak of 5.5 at 6.9 eV. For light polarised along a, the ε₂ of the transitions between bands is already over 1 at 0.3 eV, the lowest energy that is looked at, so no onset is given. A clear window, in which it stays under 1 just above the plasmon, is looked for only where the plasmon lies under 5 eV.", "At 633 nm, depending on the polarisation, it reflects 58% along a, 62% along b and 63% along c, a contrast of 5 points.", "The absorption of a small sphere of it in water has no strong, clear peak between 0.5 and 5 eV, but rises to 94 μm² per μm³ by 5 eV. The sphere's plasmon needs ε₁ near −3.5 and a small ε₂.", "From 6.57 eV to 6.68 eV, ε₁ is negative for one polarisation and positive for another. But to count as hyperbolic it has to be larger in size than ε₂ in both, and no such range is 0.05 eV wide. Within that stretch it comes nearest at 6.64 eV, where ε is 0.01 + 5.1i along a, −0.35 + 4.6i along b and −0.49 + 4.5i along c."]}, "run_times": {"this_property": ["r²SCAN single point with independent-particle optics (8 atoms, 990 k-points, 495-point k-mesh for the optics, 140 bands, k·p interpolation between the k-points, spin-polarised): 84 s on 16 vCPUs (AMD EPYC)."]}}